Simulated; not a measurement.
{"title": "Co-reactant's ligand exchange, on amorphous InGaZnO₄ with 6.9 OH per nm²: first SiHCl₃ binds at O–H and loses Cl as HCl; and in this step H₂O replaces the grafted group's Cl with OH, releasing HCl", "sort": "co-reactant's ligand exchange", "process": "Steps of this sort occur in a co-reactant's half-cycle of atomic layer deposition. These molecules and this surface are one of many combinations that were calculated for comparison, and need not be a working process.", "equation": "O–SiHCl₂* + H₂O → O–SiHCl(OH)* + HCl", "notation": "A star marks what is bound to the surface. The atoms before a grafted atom count the surface's hydrogens that its ligands have taken, and it may be bonded to more.", "surface": "amorphous InGaZnO₄ with 6.9 OH per nm², carrying the product of O–H* + SiHCl₃ → O–SiHCl₂* + HCl. Its Si atom is bonded to one O of the face's own", "molecules": ["SiHCl₃, trichlorosilane (TCS)", "H₂O, water", "HCl, hydrogen chloride"], "series": [{"series": "on several surfaces: first SiHCl₃ binds at X–H and loses Cl as HCl; and in this step H₂O replaces the grafted group's Cl with OH, releasing HCl", "what_changes": "the surface", "here": "amorphous InGaZnO₄ with 6.9 OH per nm²"}, {"series": "on amorphous InGaZnO₄ with 6.9 OH per nm²: first SiHL₃ binds at O–H and loses L as HL; and in this step H₂O replaces the grafted group's L with OH, releasing HL", "what_changes": "the ligand L", "here": "Cl"}, {"series": "on amorphous InGaZnO₄ with 6.9 OH per nm²: first a precursor of Si binds at O–H and loses Cl as HCl; and in this step H₂O replaces the grafted group's Cl with OH, releasing HCl", "what_changes": "the rest of the precursor", "here": "SiHCl₃"}], "method": {"slab": "The slab was cut from a glass that the learned potential PET-MAD-S 1.6 quenched from the melt, and that r²SCAN+rVV10 relaxed to zero stress. Its lower part is held, and carries three split water molecules. That potential placed the water, and annealed the slab, and r²SCAN+rVV10 then chose among several forms. This is one patch of 1.2 nm² of one glass, whose sites differ from each other and from other patches'. For this record DFT relaxed all but the 49 held atoms of the slab's 108 (Ga₁₂In₁₂Zn₁₂SiH₁₄O₅₅Cl₂), in a periodic cell of 10.83 by 10.76 Å at 88° (1.16 nm²) that is 27.5 Å high.", "dft": "Plane-wave PAW DFT in our DFT code, with a cutoff of 540 eV (around which the plane waves fade out), the Γ point alone, Gaussian smearing of 0.01 eV and a dipole correction. Each gas is one molecule in a box, at the same cutoff. Structures were converged on r²SCAN+rVV10's own forces, to 0.03 eV/Å unless a doubt says otherwise, by our optimiser, in which a learned potential only chooses the next point. Each energy is then a single point with a search for lower electronic states, magnetic ones included. The values in HSE06-D3(BJ), rev-vdW-DF2, RPBE and ωB97M-V are such single points on r²SCAN+rVV10's structures, and not those methods' own minima or saddles. RPBE has no dispersion term, so can put a state that dispersion binds, as it does a large adsorbed molecule, far too high.", "search": "Paths were searched with the potential PET-MAD (PET-MAD-S 1.6, learned from r²SCAN without spin), with D3(BJ) added. From 5 choices of reacting atoms it relaxed 224 poses with the bonds half made, tried to climb from 33 of them to saddles, and drove the bonds from 20 other starts, and found 6 paths, repeats included. The choices were of these sorts: at the grafted Si, with the molecule's hydrogen going straight to the Cl; at the grafted Si, with the molecule's proton passed on by an OH bonded to one Ga and one In; at the grafted Si, with the molecule's proton passed on by an OH bonded to two Zn. A second learned potential made 171 further searches for saddles and relaxed 200 poses of the adsorbed gas. 7 of the lowest paths were then tried in DFT. The record gives one that runs downhill from the gas if there is one, and otherwise the lowest, preferring those without side reactions. Each saddle has a negative curvature in DFT, and was followed down on both sides. A lower path, or another reaction altogether, may exist. Any barrier between the gas and the path's start wasn't searched for in DFT.", "zero_point_terms": "They are harmonic, from the vibrations of 8 atoms at and around the reacting bonds, with all the others held. Each is for r²SCAN+rVV10's own states, and needn't suit a method whose value is between others. ", "warnings": "The optimiser's points go through the program's interface for dynamics, which can warn of a trajectory's energy whenever the search jumps to an unrelated structure. A real change of electronic state at a given structure shows against its single point, and is then listed as a doubt."}, "known_errors": ["This sort of step missed our check against measurements. Against 4 measured apparent activation energies, of silanes with silica's OH and of water with Al–CH₃, with zero-point terms added, r²SCAN+rVV10 was off by 0.27 eV on average (31% of their mean size), and too low in 2. On the same structures the error was 0.26 eV (30%) in HSE06-D3(BJ), 0.28 eV (33%) in rev-vdW-DF2, 0.48 eV (56%) in RPBE. Of 5 differences over 0.3 eV between those cases, r²SCAN+rVV10 had the right sign in 3, and was off by 0.45 eV (55%) on average. One reference was measured in supercritical CO₂, and one is our slope through two measured rates. No barrier of a metal precursor, or on a nitride, was checked. As a rough test of energies, one molecule's ligand exchanges in r²SCAN+rVV10 released this share of a whole cycle's measured heat, which includes the film's condensation: 72% for Al₂O₃.", "In 97 random steps of this kind, searched with one potential, a second search with twice the tries found a path more than 0.1 eV lower, or one with no barrier, in 16, where barriers averaged 0.9 eV. Three slower ones hadn't ended, and neither search can find a mechanism that wasn't among its routes.", "On our structures, mostly of non-metals, VASP's single points repeated 133 of r²SCAN+rVV10's barriers to 0.008 eV on average (1% of their mean size), and 159 reaction energies to 0.012 eV (1%). A finer k-mesh moved such values by under 0.01 eV on average (under 1%), and by 0.17 eV at most.", "Energies are electronic ones, extrapolated to no smearing, with no zero-point, thermal or entropy terms and no spin–orbit coupling. They hold for this slab and coverage, and the slab's size wasn't varied for this case."], "doubts": ["Some of these results are doubtful; see the notes after them."], "reacting_bonds": {"site_and_mechanism": "at the grafted Si, with the molecule's hydrogen going straight to the Cl", "bonds_to_form": ["H110–Cl108", "Si105–O109"], "bonds_to_break": ["O109–H110", "Si105–Cl108"]}, "outcome": "One saddle was found on the path.", "values": [{"quantity": "barrier", "definition": "The energy of the saddle less that of the adsorbed complex. The path itself starts 0.42 eV above the latter, and no barrier between those two was calculated.", "eV": {"r²SCAN+rVV10": 1.07, "HSE06-D3(BJ)": 1.23, "rev-vdW-DF2": 1.17, "RPBE": 1.4, "ωB97M-V": 1.06}, "agreement": "The slab's 4 methods with dispersion span 0.17 eV, or 16% of r²SCAN+rVV10's value.", "zero_point_term_to_add_eV": {"r²SCAN+rVV10": -0.01}}, {"quantity": "saddle's energy from the gas", "definition": "The energy of the saddle less that of the reactants apart. It's negative where the saddle lies below the gas's level.", "eV": {"r²SCAN+rVV10": 0.27, "HSE06-D3(BJ)": 0.45, "rev-vdW-DF2": 0.43, "RPBE": 1.11, "ωB97M-V": 0.35}, "agreement": "The slab's 4 methods with dispersion agree on the sign, and span 0.18 eV, or 67% of r²SCAN+rVV10's value. RPBE, without dispersion, has the same sign as r²SCAN+rVV10.", "zero_point_term_to_add_eV": {"r²SCAN+rVV10": 0.11}}, {"quantity": "reverse barrier", "definition": "The energy of the saddle less that of the path's end.", "eV": {"r²SCAN+rVV10": 0.56, "HSE06-D3(BJ)": 0.6, "rev-vdW-DF2": 0.65, "RPBE": 1.11, "ωB97M-V": 0.54}, "agreement": "The slab's 4 methods with dispersion span 0.11 eV, or 20% of r²SCAN+rVV10's value.", "zero_point_term_to_add_eV": {"r²SCAN+rVV10": 0.11}}, {"quantity": "adsorption energy", "definition": "The energy of the adsorbed complex less that of the reactants apart. It's negative where the gas binds, before it reacts. Only places near the reacting sites were searched.", "eV": {"r²SCAN+rVV10": -0.8, "HSE06-D3(BJ)": -0.78, "rev-vdW-DF2": -0.74, "RPBE": -0.29, "ωB97M-V": -0.72}, "agreement": "The slab's 4 methods with dispersion agree on the sign, and span 0.08 eV, or 10% of r²SCAN+rVV10's value. RPBE, without dispersion, has the same sign as r²SCAN+rVV10.", "zero_point_term_to_add_eV": {"r²SCAN+rVV10": 0.13}}, {"quantity": "reaction energy", "definition": "The energy of the products apart less that of the reactants apart. It's negative where the step releases energy. The surface after was relaxed from this path's end, and may not be in its lowest form.", "eV": {"r²SCAN+rVV10": -0.2, "HSE06-D3(BJ)": -0.09, "rev-vdW-DF2": -0.15, "RPBE": -0.06, "ωB97M-V": -0.16}, "agreement": "The slab's 4 methods with dispersion agree on the sign, and span 0.11 eV, or 55% of r²SCAN+rVV10's value. RPBE, without dispersion, has the same sign as r²SCAN+rVV10.", "zero_point_term_to_add_eV": {"r²SCAN+rVV10": -0.05}}, {"quantity": "reaction energy to the lowest product found", "definition": "The same equation's energy, to the lowest product of a separate search over sites and conformers, which a learned potential proposed and DFT relaxed. No path to that product was calculated. This case's series take this value. Its route or site, before it relaxed: at the grafted Si, with the molecule's proton passed on by an OH bonded to two Zn. In it O61 is bonded to H110, Zn75 and Zn60; Si105 is bonded to H106, O66, O109 and Cl107; O109 is bonded to H111 and Si105; H110 is bonded to O61.", "eV": {"r²SCAN+rVV10": -0.38, "HSE06-D3(BJ)": -0.3, "rev-vdW-DF2": -0.36, "RPBE": -0.3, "ωB97M-V": -0.34}, "agreement": "The slab's 4 methods with dispersion agree on the sign, and span 0.08 eV, or 21% of r²SCAN+rVV10's value. RPBE, without dispersion, has the same sign as r²SCAN+rVV10."}, {"quantity": "reaction energy before anything leaves", "definition": "The energy of the path's end less that of the reactants apart.", "eV": {"r²SCAN+rVV10": -0.28, "HSE06-D3(BJ)": -0.14, "rev-vdW-DF2": -0.22, "RPBE": -0.01, "ωB97M-V": -0.2}, "agreement": "The slab's 4 methods with dispersion agree on the sign, and span 0.14 eV, or 50% of r²SCAN+rVV10's value.", "zero_point_term_to_add_eV": {"r²SCAN+rVV10": 0.0}}, {"quantity": "desorption energy of what leaves", "definition": "The energy of the products apart less that of the path's end. It includes the surface's relaxation afterwards, and no barrier to it was searched for.", "eV": {"r²SCAN+rVV10": 0.09, "HSE06-D3(BJ)": 0.05, "rev-vdW-DF2": 0.07, "RPBE": -0.05, "ωB97M-V": 0.04}, "agreement": "The slab's 4 methods with dispersion agree on the sign, and span 0.05 eV. RPBE, without dispersion, has the opposite sign to r²SCAN+rVV10.", "zero_point_term_to_add_eV": {"r²SCAN+rVV10": -0.05}}], "rate_constants": {"about": "log₁₀ of rates in s⁻¹ over one saddle at one site, by harmonic transition-state theory. Each takes its method's energies, and r²SCAN+rVV10's quantum vibrations of the atoms that the zero-point terms cover, with those under 50 cm⁻¹ raised to that. The spread is that of the methods with dispersion. It isn't the whole error, since tunnelling, other paths, anharmonic motion and the other atoms' entropy are left out. None is given where a barrier is too low for the theory, or from a molecule that the method binds by under 3kT. They haven't been checked against measurements, and aren't rates of growth or etching.", "tables": [{"of": "From the gas over the saddle. It's for a free site and an ideal gas at 1 Torr, and holds while adsorbed molecules mostly desorb again. None is given where they would mostly fill the site. ", "rates": [{"celsius": 100, "log10_per_second": {"r²SCAN+rVV10": -3.8, "HSE06-D3(BJ)": -6.2, "rev-vdW-DF2": -6.0, "RPBE": -15.1, "ωB97M-V": -4.8}, "spread_in_decades": 2.4}, {"celsius": 200, "log10_per_second": {"r²SCAN+rVV10": -2.8, "HSE06-D3(BJ)": -4.7, "rev-vdW-DF2": -4.5, "RPBE": -11.7, "ωB97M-V": -3.6}, "spread_in_decades": 1.9}, {"celsius": 300, "log10_per_second": {"r²SCAN+rVV10": -2.2, "HSE06-D3(BJ)": -3.7, "rev-vdW-DF2": -3.6, "RPBE": -9.5, "ωB97M-V": -2.8}, "spread_in_decades": 1.5}, {"celsius": 400, "log10_per_second": {"r²SCAN+rVV10": -1.7, "HSE06-D3(BJ)": -3.0, "rev-vdW-DF2": -2.9, "RPBE": -7.9, "ωB97M-V": -2.2}, "spread_in_decades": 1.3}]}, {"of": "From the adsorbed complex over the saddle. The molecule can desorb instead, so this doesn't rank gases by how readily they react. ", "rates": [{"celsius": 100, "log10_per_second": {"r²SCAN+rVV10": -2.4, "HSE06-D3(BJ)": -4.6, "rev-vdW-DF2": -3.8, "RPBE": -6.9, "ωB97M-V": -2.3}, "spread_in_decades": 2.3}, {"celsius": 200, "log10_per_second": {"r²SCAN+rVV10": 0.6, "HSE06-D3(BJ)": -1.1, "rev-vdW-DF2": -0.5, "RPBE": -2.9, "ωB97M-V": 0.7}, "spread_in_decades": 1.8}, {"celsius": 300, "log10_per_second": {"r²SCAN+rVV10": 2.6, "HSE06-D3(BJ)": 1.1, "rev-vdW-DF2": 1.7, "RPBE": -0.4, "ωB97M-V": 2.6}, "spread_in_decades": 1.5}, {"celsius": 400, "log10_per_second": {"r²SCAN+rVV10": 3.9, "HSE06-D3(BJ)": 2.7, "rev-vdW-DF2": 3.2, "RPBE": null, "ωB97M-V": 4.0}, "spread_in_decades": 1.3}]}]}, "notes": ["O109–H110 parted between intermediate 1 and the path's end, along a rough scan that rose by 0.02 eV at most and stayed below the highest saddle.", "Where two minima follow each other on the path, the saddle between them wasn't located. They can differ in conformation or in bonding."], "states": {"about": "All of these are r²SCAN+rVV10's, unless a key names another method. An atom's number is its place in the cell, and a bonded neighbour is any atom within about 1.3 times the sum of the covalent radii, which at a saddle can be a mere contact. Energies count from the surface before the step, with any arriving gas far away. An imaginary wavenumber is from DFT's curvature along a direction that the optimiser's model gave, so its size is a lower limit. Stiff vibrations are the harmonic ones above 1300 cm⁻¹, of the atoms around the reacting bonds alone. A slab's gap and edges are those of the whole thin slab at its k-points, surface states and underside included, so they aren't the material's own. Where a molecule has no bound empty level, its LUMO is a state of its box. The dipole is the whole cell's, and is positive where its positive end is on top.", "in_order": [{"state": "the surface before the step", "is": "a minimum", "lengths_Å": {"Si105–Cl108": 2.07}, "stiff_vibrations_per_cm": [2306], "bonded_neighbours_Å": {"Si105": "H106 1.47, O66 1.59, Cl107 2.06, Cl108 2.07", "Cl108": "Si105 2.07"}, "bader_charges_e": {"Si105": 3.06, "Cl108": -0.79}, "gap_eV": {"r²SCAN+rVV10": 1.86, "HSE06-D3(BJ)": 3.0}, "band_edges_from_the_vacuum_eV": {"r²SCAN+rVV10": {"highest_filled": -5.89, "lowest_empty": -4.03}, "HSE06-D3(BJ)": {"highest_filled": -6.71, "lowest_empty": -3.7}}, "dipole_e_Å": -0.38}, {"state": "the arriving gas", "is": "a molecule of H₂O", "lengths_Å": {"O109–H110": 0.96}, "stiff_vibrations_per_cm": [1642, 3811, 3913], "bonded_neighbours_Å": {"O109": "H110 0.96, H111 0.96", "H110": "O109 0.96"}, "bader_charges_e": {"O109": -1.13, "H110": 0.57}, "homo_lumo_gap_eV": {"r²SCAN+rVV10": 7.22, "HSE06-D3(BJ)": 7.97}}, {"state": "the adsorbed complex", "is": "a minimum off the path, the lowest that was found with the gas whole, which may lie at another site", "energy_eV": -0.8, "lengths_Å": {"O109–H110": 0.98, "O109–H104": 1.64, "H111–O97": 1.76}, "stiff_vibrations_per_cm": [1664, 2288, 3419, 3508], "bonded_neighbours_Å": {"O97": "H98 0.96, Ga83 1.83", "H104": "O76 1.01", "O109": "H110 0.98, H111 0.98", "H110": "O109 0.98", "H111": "O109 0.98"}, "bader_charges_e": {"O97": -1.25, "H104": 0.65, "O109": -1.25, "H110": 0.61, "H111": 0.63, "sum over the atoms from the gas": -0.01}, "gap_eV": {"r²SCAN+rVV10": 1.91, "HSE06-D3(BJ)": 3.05}, "dipole_e_Å": -0.43}, {"state": "the path's start", "is": "a minimum", "energy_eV": -0.37, "lengths_Å": {"H110–Cl108": 4.18, "Si105–O109": 3.62, "O109–H110": 0.97, "Si105–Cl108": 2.1}, "other_bonds_since_the_reactants": "O97–Si105 formed"}, {"state": "the saddle", "is": "a saddle", "energy_eV": 0.27, "lengths_Å": {"H110–Cl108": 2.01, "Si105–O109": 2.02, "O109–H110": 1.0, "Si105–Cl108": 2.72}, "angles_deg": {"O109–H110–Cl108": 137, "Si105–Cl108–H110": 57, "H110–O109–Si105": 95, "Cl108–Si105–O109": 71}, "imaginary_wavenumber_per_cm": 100, "stiff_vibrations_per_cm": [1608, 2238, 3109, 3647], "bonded_neighbours_Å": {"Si105": "H106 1.47, O66 1.61, O97 1.89, O109 2.02, Cl107 2.19, Cl108 2.72", "Cl108": "Si105 2.72", "O109": "H111 0.97, H110 1.00, Si105 2.02", "H110": "O109 1.00"}, "bader_charges_e": {"Si105": 3.09, "Cl108": -0.73, "O109": -1.29, "H110": 0.62}, "gap_eV": {"r²SCAN+rVV10": 1.89, "HSE06-D3(BJ)": 3.04}, "dipole_e_Å": -0.5, "other_bonds_since_the_reactants": "O97–Si105 formed"}, {"state": "intermediate 1", "is": "a minimum", "energy_eV": -0.09, "lengths_Å": {"H110–Cl108": 1.71, "Si105–O109": 1.8, "O109–H110": 1.09, "Si105–Cl108": 3.54}, "other_bonds_since_the_reactants": "O97–Si105 formed"}, {"state": "the path's end", "is": "a minimum", "energy_eV": -0.28, "lengths_Å": {"H110–Cl108": 1.33, "Si105–O109": 1.66, "O109–H110": 1.66, "Si105–Cl108": 3.79}, "stiff_vibrations_per_cm": [2266, 2308, 3857], "bonded_neighbours_Å": {"Si105": "H106 1.47, O66 1.59, O109 1.66, Cl107 2.06", "Cl108": "H110 1.33", "O109": "H111 0.96, Si105 1.66", "H110": "Cl108 1.33"}, "bader_charges_e": {"Si105": 3.14, "Cl108": -0.44, "O109": -1.41, "H110": 0.42}, "gap_eV": {"r²SCAN+rVV10": 1.85, "HSE06-D3(BJ)": 3.0}, "dipole_e_Å": -0.31}, {"state": "the surface after the step", "is": "a minimum", "lengths_Å": {"Si105–O109": 1.65}, "stiff_vibrations_per_cm": [2297, 3712], "bonded_neighbours_Å": {"Si105": "H106 1.47, O66 1.59, O109 1.65, Cl107 2.07", "O109": "H111 0.97, Si105 1.65"}, "bader_charges_e": {"Si105": 3.13, "O109": -1.47}, "gap_eV": {"r²SCAN+rVV10": 1.84, "HSE06-D3(BJ)": 2.98}, "band_edges_from_the_vacuum_eV": {"r²SCAN+rVV10": {"highest_filled": -6.01, "lowest_empty": -4.17}, "HSE06-D3(BJ)": {"highest_filled": -6.83, "lowest_empty": -3.85}}, "dipole_e_Å": -0.48}, {"state": "the leaving gas", "is": "a molecule of HCl", "lengths_Å": {"H110–Cl108": 1.28}, "stiff_vibrations_per_cm": [2968], "bonded_neighbours_Å": {"Cl108": "H110 1.28", "H110": "Cl108 1.28"}, "bader_charges_e": {"Cl108": -0.29, "H110": 0.29}, "homo_lumo_gap_eV": {"r²SCAN+rVV10": 7.77, "HSE06-D3(BJ)": 8.29}}]}, "structures": {"about": "Positions in Å of the reacting groups and the atoms that hold them, with the vacuum along +z. The slab is periodic in its plane, so two bonded atoms may be printed a cell apart. The minima and saddles are r²SCAN+rVV10's.", "the path's start": "O66 7.31 6.34 17.88; O97 6.21 8.66 17.15; Si105 5.75 6.73 17.85; H106 5.06 7.56 18.84; Cl107 4.90 4.90 18.76; Cl108 4.91 6.30 15.98; O109 2.17 7.25 18.02; H110 1.25 6.97 17.88; H111 2.65 6.45 18.27", "the saddle": "O66 7.58 6.70 18.07; O97 6.20 8.72 17.22; Si105 6.09 7.23 18.36; H106 6.07 8.11 19.55; Cl107 5.32 5.45 19.38; Cl108 5.38 5.98 16.06; O109 4.12 7.57 18.03; H110 4.08 7.01 17.20; H111 3.70 7.03 18.71", "the path's end": "O66 7.56 5.99 18.12; O97 5.71 9.32 16.96; Si105 6.91 6.83 19.30; H106 7.44 8.20 19.42; Cl107 7.18 5.89 21.11; Cl108 4.79 6.09 16.24; O109 5.27 6.90 19.08; H110 4.91 6.50 17.50; H111 4.71 6.54 19.77"}, "notes_on_the_results": {"doubts": ["The path's start lies 0.42 eV above the adsorbed complex. No path up to it was converged, so a higher saddle may lie there. Or a much easier way may start from that complex.", "Another proposed path, which might be lower, came to nothing in DFT. It reacted in another way first."]}, "run_times": ["search for the lowest product with the learned potential PET-MAD and D3(BJ), 2 runs (110 to 111 atoms): 449 to 621 s each on 16 vCPUs (AMD EPYC, Intel Xeon).", "first guesses at the step's saddles with the learned potential PET-MAD and D3(BJ), 2 runs (110 to 111 atoms): 373 to 680 s each on 16 vCPUs (AMD EPYC).", "relaxations with a learned potential, and not DFT, 3 runs (108 to 111 atoms): 30 to 62 s each on one shared H100.", "checks of the proposed structures with the learned potential PET-MAD and D3(BJ), 3 runs (110 to 111 atoms): 48 to 303 s each on 8 vCPUs (AMD EPYC, Intel Xeon).", "r²SCAN+rVV10 relaxation in our DFT code, with the learned potential PET-MAD choosing the steps, 15 runs (105 to 111 atoms): 35 to 153 s each on 16 vCPUs (AMD EPYC).", "r²SCAN+rVV10 single point in our DFT code, with a search for lower electronic states, 19 runs (105 to 111 atoms): 47 to 244 s each on 16 vCPUs (AMD EPYC, AMD EPYC 9755, AMD EPYC 9R45, Intel Xeon).", "r²SCAN+rVV10 relaxation of a molecule in our DFT code, with the learned potential PET-MAD choosing the steps, 3 runs (2 to 5 atoms): 12 to 23 s each on 8 vCPUs (AMD EPYC).", "r²SCAN+rVV10 single point of a molecule in our DFT code, with a search for lower electronic states, 3 runs (2 to 5 atoms): 15 to 24 s each on 8 vCPUs (AMD EPYC).", "search for the step's paths with the learned potential PET-MAD and D3(BJ) (111 atoms): 6,147 s on 16 vCPUs (AMD EPYC).", "searches for saddles and their ends with a learned potential, and not DFT, 3 runs (111 atoms): 52 to 634 s each on one shared H100.", "turning groups about their bonds, with no energies: 3 s on 4 vCPUs (AMD EPYC).", "r²SCAN+rVV10 search for saddles and their ends in our DFT code, with the learned potential PET-MAD choosing the steps (111 atoms): 8,445 s on 16 vCPUs (Intel Xeon).", "rev-vdW-DF2 single point in our DFT code, with a search for lower electronic states, 2 runs (108 to 109 atoms): 49 to 102 s each on 16 vCPUs (AMD EPYC, Intel Xeon).", "RPBE single point in our DFT code, with a search for lower electronic states, 2 runs (108 to 109 atoms): 36 to 93 s each on 16 vCPUs (AMD EPYC, Intel Xeon).", "HSE06-D3(BJ) single point in our DFT code, with a search for lower electronic states, 2 runs (108 to 109 atoms): 22 to 23 s each on one H100.", "ωB97M-V single point in our DFT code, with a search for lower electronic states, 2 runs (108 to 109 atoms): 25 to 31 s each on one H100.", "rev-vdW-DF2 single point of a molecule in our DFT code, with a search for lower electronic states, 2 runs (2 to 3 atoms): 11 to 46 s each on 8 vCPUs (AMD EPYC, Intel Xeon).", "RPBE single point of a molecule in our DFT code, with a search for lower electronic states, 2 runs (2 to 3 atoms): 6 to 21 s each on 8 vCPUs (AMD EPYC, Intel Xeon).", "HSE06-D3(BJ) single point of a molecule in our DFT code, with a search for lower electronic states, 2 runs (2 to 3 atoms): 12 to 44 s each on 8 vCPUs (AMD EPYC, Intel Xeon).", "ωB97M-V single point of a molecule in our DFT code, with a search for lower electronic states, 2 runs (2 to 3 atoms): 34 to 119 s each on 8 vCPUs (AMD EPYC, Intel Xeon).", "rev-vdW-DF2 single points on 4 structures in our DFT code, with a search for lower electronic states (111 atoms): 348 s on 16 vCPUs (Intel Xeon).", "RPBE single points on 4 structures in our DFT code, with a search for lower electronic states (111 atoms): 147 s on 16 vCPUs (AMD EPYC).", "HSE06-D3(BJ) single points on 4 structures in our DFT code, with a search for lower electronic states (111 atoms): 109 s on one H100.", "ωB97M-V single points on 4 structures in our DFT code, with a search for lower electronic states (111 atoms): 104 s on one H100.", "r²SCAN+rVV10 force constants by finite differences in our DFT code, 5 runs (108 to 111 atoms): 304 to 698 s each on 16 vCPUs (AMD EPYC, Intel Xeon).", "r²SCAN+rVV10 force constants by finite differences in our DFT code, 2 runs (2 to 3 atoms): 35 to 93 s each on 8 vCPUs (AMD EPYC, Intel Xeon)."]}